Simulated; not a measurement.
{"formula": "Na3Nd2YS6", "space_group": "C2/m", "property": "relaxed structure and formation energy", "method": {"name": "r²SCAN", "program": "our DFT code", "known_error": "On compounds of trivalent lanthanides with 4f in the core in our tests, it missed measured volumes by 1.5% and five formation enthalpies by 0.1 eV per atom on average. Its competing phases and elements may have used any of our builds. Put on one zero, their energies agreed within 0.13 meV per atom in nine of ten, but about one magnetic run in fifty ended in another state."}, "notes": ["A learned potential took the relaxation's first steps, and DFT finished it. No distortion of lower symmetry was looked for, except any that an order of spins or orbitals brings, so the crystal may be unstable against one.", "The hull is built from a list of measured and predicted phases of these elements, in the same method. Most of those were relaxed by a learned potential and then loosely by DFT, which in a few left the potential's cell as it was.", "A label such as Na1 counts that element's sites, in the structure's order.", "Our list of phases has no other structure of this formula, so none was compared.", "Nd is calculated as trivalent, with its 4f electrons held in the core, so their moment and levels are left out. Its PAW file is pslibrary's, regenerated with an added f projector that was set by agreement with VASP.", "Holding 4f in the core leaves false steps in formation energy from one lanthanide to the next. The energy above the hull mostly cancels these steps. A frozen 4f shell overstates the lanthanides' contraction. In our r²SCAN tests against measured cells, insulators' volumes were typically 2% too large with Pr or Nd and 1 to 2% too small with Dy to Tm, against 0.5% too large with Y, La or Lu.", "The gap in r²SCAN is usually too narrow, but the 4f levels that are left out, above all Pr's and Tb's, can really lie inside a wide gap, and make the real one narrower still."], "structure": {"cell": {"a": 7.059, "b": 12.226, "c": 7.045, "beta": 109.53}, "sites": [["Na", "2a", 0, 0, 0], ["Na", "4g", 0, 0.3336, 0], ["Nd", "4h", 0, 0.1666, 0.5], ["Y", "2d", 0, 0.5, 0.5], ["S", "4i", 0.2526, 0, 0.7321], ["S", "8j", 0.2403, 0.3375, 0.7334]], "relaxed_in": "r²SCAN", "before_relaxation": {"source": "a calculated one from the Alexandria database", "space_group": "C2/m", "cell": {"a": 7.076, "b": 12.256, "c": 7.101, "beta": 109.42}, "sites": [["Na", "2a", 0, 0, 0], ["Na", "4g", 0, 0.3336, 0], ["Nd", "4h", 0, 0.1666, 0.5], ["Y", "2d", 0, 0.5, 0.5], ["S", "4i", 0.2515, 0, 0.7303], ["S", "8j", 0.2399, 0.3373, 0.7315]]}}, "values": {"formation_energy_eV_per_atom": -2.099, "energy_above_hull_meV_per_atom": 4, "band_gap_eV": 2.6, "gap_is_direct": false, "least_direct_gap_eV": 2.84, "density_g_per_cm3": 3.7, "volume_Å3_per_atom": 23.88, "magnetic_order_without_4f_moments": "none", "dimensions_of_bonding": 3, "is_polar": false, "nearest_neighbours_Å": {"Y–S": 2.76, "Nd–S": 2.84, "Na–S": 2.92}, "neighbours": {"Na1": "6 S (4 at 2.92 and 2 at 3.00 Å) [NaS₆ octahedron, angles 86 to 94°]", "Na2": "6 S (4 at 2.92 and 2 at 2.99 Å) [NaS₆ octahedron, angles 86 to 93°]", "Nd": "6 S at 2.84 Å [NdS₆ octahedron, angles 85 to 93°]", "Y": "6 S (2 at 2.76 and 4 at 2.77 Å) [YS₆ octahedron]", "S1": "1 Y at 2.76 Å, 2 Nd at 2.84 Å and 3 Na (2 at 2.92 and 1 at 3.00 Å)", "S2": "1 Y at 2.77 Å, 2 Nd at 2.84 Å and 3 Na (2 at 2.92 and 1 at 2.99 Å)"}, "lowest_mixture_of_other_formulas": [{"formula": "NaNdS2", "space_group": "R-3m", "share_of_atoms": 0.667, "formation_energy_eV_per_atom": -2.081, "structure_is_from": "the Materials Project"}, {"formula": "NaYS2", "space_group": "R-3m", "share_of_atoms": 0.333, "formation_energy_eV_per_atom": -2.146, "structure_is_from": "the Materials Project"}], "energy_above_that_mixture_meV_per_atom": 4}, "notes_on_the_results": {"notes": ["Through its 6 S, each Na shares edges with 6 Na, 4 Nd and 2 Y, and corners with 4 Nd and 2 Y. Through its 6 S, Nd shares edges with 6 Na, 3 Nd and 3 Y, and corners with 6 Na. Through its 6 S, Y shares edges with 6 Na and 6 Nd, and corners with 6 Na.", "The formation energy is relative to bcc Na, double hcp Nd, hcp Y (ferromagnetic in r²SCAN, unlike the real metal; the moments lower that metal by about 40 meV per Y atom) and orthorhombic S₈.", "No moments survive from a start with parallel spins.", "The band gap is indirect, from Γ to the zone-boundary point k = (0, 1, 0). The least direct gap lies at the zone-boundary point k = (0.5, 0.5, −0.5). Here k is in the reciprocal axes of the conventional cell."]}, "run_times": {"relaxation_and_ground_state": ["The learned potential PET-OMat, first guess at the structure, which DFT may not use (12 atoms): 12 s on 4 vCPUs (AMD EPYC).", "Our DFT code, r²SCAN single point, 2 runs (12 atoms): 19 s (36 k-points, spin-polarised) and 33 s (135 k-points) on 4 vCPUs (Intel Xeon).", "Our DFT code, r²SCAN relaxation (12 atoms, 36 k-points, 6 steps): 24 s on 4 vCPUs (Intel Xeon).", "Our DFT code, r²SCAN single point with band energies (12 atoms, 36 k-points, bands at 65 k-points): 9 s on 16 vCPUs (Intel Xeon).", "Our DFT code, r²SCAN single point with band energies, 2 runs (12 atoms, 36 k-points): 12 s (bands at 8 k-points) and 13 s (bands at 18 k-points) on 4 vCPUs (Intel Xeon).", "Together these used 9.9 vCPU-minutes."]}}